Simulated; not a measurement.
{"formula": "Ca5Au6", "space_group": "Immm", "property": "relaxed structure and formation energy", "method": {"name": "r²SCAN", "program": "our DFT code", "known_error": "On alloys and other crystals with few anions or none in our tests, it missed measured formation enthalpies by 0.05 eV per atom and volumes by 1.5% on average. Its competing phases and elements may have used any of our builds. Put on one zero, their energies agreed within 0.13 meV per atom in nine of ten, but about one magnetic run in fifty ended in another state."}, "notes": ["A learned potential took the relaxation's first steps, and DFT finished it. No distortion of lower symmetry was looked for, except any that an order of spins or orbitals brings, so the crystal may be unstable against one.", "The values with spin–orbit coupling rest on a further run, with no atom moved. All the others leave it out. In our tests on six compounds, our DFT code and VASP differed by 0.01 eV per atom on average in the coupling's effect on the formation energy.", "The hull is built from a list of measured and predicted phases of these elements, in the same method. Most of those were relaxed by a learned potential and then loosely by DFT, which in a few left the potential's cell as it was.", "In our tests the cohesive energies of 22 transition metals missed by 0.4 eV per atom on average, and a compound carries its elements' errors in proportion.", "The states at the Fermi level are averaged over about 0.1 eV.", "A label such as Ca1 counts that element's sites, in the structure's order.", "The formation energy is relative to fcc Ca and fcc Au.", "Our list of phases has no other structure of this formula, so none was compared."], "structure": {"cell": {"a": 5.074, "b": 7.349, "c": 15.106}, "sites": [["Ca", "2a", 0, 0, 0], ["Ca", "4i", 0, 0, 0.3615], ["Ca", "4j", 0.5, 0, 0.1761], ["Au", "4h", 0, 0.295, 0.5], ["Au", "8l", 0, 0.2187, 0.1818]], "relaxed_in": "r²SCAN", "before_relaxation": {"source": "a calculated one from the Alexandria database", "space_group": "Immm", "cell": {"a": 5.082, "b": 7.438, "c": 15.223}, "sites": [["Ca", "2a", 0, 0, 0], ["Ca", "4i", 0, 0, 0.3586], ["Ca", "4j", 0.5, 0, 0.1748], ["Au", "4h", 0, 0.2898, 0.5], ["Au", "8l", 0, 0.2236, 0.1801]]}}, "values": {"formation_energy_eV_per_atom": -0.72, "energy_above_hull_meV_per_atom": 114, "cohesive_energy_eV_per_atom": 3.53, "band_gap_eV": 0.0, "states_at_fermi_level_per_eV_per_atom": 0.52, "unenhanced_sommerfeld_coefficient_mJ_per_K2_per_mol_of_atoms": 1.22, "density_g_per_cm3": 8.15, "volume_Å3_per_atom": 25.6, "magnetic_order": "none", "formation_energy_with_spin_orbit_eV_per_atom": -0.705, "band_gap_with_spin_orbit_eV": 0.0, "states_at_fermi_level_with_spin_orbit_per_eV_per_atom": 0.61, "dimensions_of_bonding": 3, "is_polar": false, "nearest_neighbours_Å": {"Ca–Au": 2.95}, "neighbours": {"Ca1": "8 Au (4 at 2.95 and 4 at 3.18 Å) [cube]", "Ca2": "8 Au (2 at 3.01, 2 at 3.15 and 4 at 3.34 Å)", "Ca3": "8 Au (2 at 2.98, 4 at 3.00 and 2 at 3.06 Å) [cube]", "Au1": "6 Ca (2 at 2.95, 2 at 3.01 and 2 at 3.06 Å) and 1 Au at 3.01 Å", "Au2": "7 Ca at 2.98 to 3.34 Å and 3 Au (1 at 3.21 and 2 at 3.30 Å)"}, "shortest_distances_of_other_pairs_Å": {"Ca–Ca": 3.68}, "lowest_mixture_of_other_formulas": [{"formula": "Ca7Au10", "space_group": "Cmce", "share_of_atoms": 0.515, "formation_energy_eV_per_atom": -0.817, "structure_is_by_analogy": true}, {"formula": "CaAu", "space_group": "P2_1/m", "share_of_atoms": 0.485, "formation_energy_eV_per_atom": -0.853, "structure_is_by_analogy": true}], "energy_above_that_mixture_meV_per_atom": 114}, "notes_on_the_results": {"notes": ["No lower state came from starting with parallel spins."]}, "run_times": {"relaxation_and_ground_state": ["The learned potential PET-MAD, first guess at the structure, which DFT may not use (11 atoms): 15 s on 4 vCPUs (AMD EPYC).", "Our DFT code, r²SCAN single point, 5 runs (11 atoms): from 14 s (135 k-points, light settings) to 96 s (320 k-points) on 4 vCPUs (Intel Xeon), summing to 3.2 min.", "Our DFT code, r²SCAN relaxation, 2 runs (11 atoms): 8 s (135 k-points, 5 steps) and 41 s (320 k-points, 4 steps) on 16 vCPUs.", "Our DFT code, r²SCAN single point with band energies (11 atoms, 160 k-points, bands at 162 k-points): 37 s on 16 vCPUs (Intel Xeon).", "Our DFT code, r²SCAN single point with density of states (11 atoms, 72 k-points, 576-point k-mesh for the density of states): 15 s on 16 vCPUs (Intel Xeon).", "Our DFT code, r²SCAN+SOC single point with density of states (11 atoms, 72 k-points, 576-point k-mesh for the density of states): 55 s on 16 vCPUs (AMD EPYC).", "Together these used 55 vCPU-minutes."]}}